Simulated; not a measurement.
{"material": "amorphous Al₃₂Hf₃₁Si₂₆Sc₁₁ oxide", "family": "amorphous high-κ oxides", "design": {"base": "Al", "second": "Hf", "second_percent": 31, "third": "Si", "third_percent": 26, "fourth": "Sc", "fourth_percent": 11, "nitrogen": 0}, "nominal_atomic_percent": {"Al": 11.49, "Hf": 11.13, "O": 64.09, "Sc": 3.95, "Si": 9.34}, "method": "The learned potential PET-MAD-S 1.6 cooled 6 melts of about 101 atoms (starting temperature 4000 to 4400 K) at 89 to 98 K/ps, with its pressure corrected to DFT's, to 45% of their starting temperature, and then to 300 K in a few ps. r²SCAN+rVV10 then relaxed each glass's atoms and volume at 0 K. Springs kept the hot anions from pairing. So fast a quench leaves more disorder than a real glass has, and the composition may really crystallise or unmix. VASP then calculated the cells in r²SCAN+rVV10 at one k-point, without spin. A learned potential proposes how the ions follow a strain or a field, and directions in which it slides are pinned. That can leave one cell's modulus a fifth too high. The moduli are Voigt's averages, an upper bound. Neighbours are counted within 1.32 times the cation's usual distance to its three nearest anions, and their means are over the cations. The mean bond length averages each kind of bond's median. The formation energy is from the elements' crystals and molecules, with no correction. The electrons' responses are plain r²SCAN's. The spectrum is of independent electrons on a finer mesh, with the empty bands raised by HSE06's shift. Tauc's line is fitted where α is 30,000 to 200,000 per cm, and no gap is given where it ends well below the cells' lowest transitions. The index is at 633 nm, from ε∞ in a finite field, with that spectrum's dispersion.", "check_against_measurements": {"summary": "Against measurements on dense films and bulk glasses of oxides and oxynitrides, this method's mean error, and its root-mean-square error in a change, were: density 1% low and 5% (45 cases); Young's modulus 18% low and 21% (29 cases); index 1% high and 3% (34 cases); dielectric constant κ 3% low and 37% (76 cases); Tauc gap 13% low and 23% (31 cases, and 1 with no value). Over amorphous materials of all sorts, they were 1% high and 2% for 50 bond lengths, and 1% high and 13% for 53 coordination numbers. No formation energy or thermal conductivity was compared.", "properties": {"density": {"bar": "met", "least_change_taken_as_resolved": "12%"}, "Young's modulus": {"bar": "missed, with an error in a change of 21% (23% among films), against a bar of 11% and 64% for predicting no change", "least_change_taken_as_resolved": "26%"}, "refractive index": {"bar": "missed, with an error in a change of 4.1% among films, against a bar of 3.5% and 19% for predicting no change", "least_change_taken_as_resolved": "7%"}, "dielectric constant κ": {"bar": "missed, with an error in a change of 37% (45% among films), against a bar of 15% and 90% for predicting no change", "least_change_taken_as_resolved": "57%"}, "Tauc gap": {"bar": "missed, with an error in a change of 23%, against a bar of 9% and 39% for predicting no change", "least_change_taken_as_resolved": "26%"}, "mean bond length": {"bar": "missed, with an error in a change of 2.7% among films, against a bar of 2% and 22% for predicting no change", "least_change_taken_as_resolved": "4%"}, "mean coordination number": {"bar": "missed, with an error in a change of 13% (15% among films), against a bar of 10% and 69% for predicting no change", "least_change_taken_as_resolved": "17%"}}}, "density_g_per_cm3": {"mean": 5.095, "standard_error": 0.067, "cells": 6}, "youngs_modulus_gpa": {"mean": 116.738, "standard_error": 2.135, "cells": 6}, "refractive_index": {"mean": 1.814, "standard_error": 0.01, "cells": 4}, "static_dielectric_constant": {"mean": 10.738, "standard_error": 0.567, "cells": 4}, "tauc_gap_ev": {"mean": 5.94, "standard_error": 0.079, "cells": 4}, "mean_coordination": {"mean": 5.046, "standard_error": 0.057, "cells": 6}, "mean_bond_length_angstrom": {"mean": 1.924, "standard_error": 0.006, "cells": 6}, "formation_energy_ev_per_atom": {"mean": -3.352, "standard_error": 0.006, "cells": 6}, "neighbours": {"Al": {"O": {"number": 4.443, "median_distance_angstrom": 1.796}}, "Hf": {"O": {"number": 6.209, "median_distance_angstrom": 2.103}}, "O": {"Al": {"number": 0.804, "median_distance_angstrom": 1.796}, "Hf": {"number": 1.075, "median_distance_angstrom": 2.103}, "Sc": {"number": 0.37, "median_distance_angstrom": 2.138}, "Si": {"number": 0.581, "median_distance_angstrom": 1.632}}, "Sc": {"O": {"number": 5.958, "median_distance_angstrom": 2.138}}, "Si": {"O": {"number": 4.018, "median_distance_angstrom": 1.632}}}, "spectrum": {"note": "Near and below the gap it includes the defect states that so fast a quench leaves.", "photon_energy_ev": [4.9, 5.4, 5.9, 6.4, 6.9, 7.4, 7.9, 8.4, 8.9], "epsilon_2": [0.0, 0.001, 0.028, 0.209, 0.725, 1.611, 2.405, 2.965, 3.169]}, "notes_on_the_results": {"remarks": ["HSE06's highest filled and lowest empty levels at Γ, which may be a defect's, lie 5.30, 5.80, 5.72, 5.77 eV apart in the cells. It puts the six levels on each side of the gap 1.28 eV further apart, on average, than r²SCAN does.", "Tauc's line is fitted to the cells' mean r²SCAN spectrum of independent electrons, raised by that much, where α is 30,000 to 200,000 cm⁻¹. α first reaches 10,000 cm⁻¹ at 6.15 eV and 100,000 cm⁻¹ at 6.85 eV.", "The cells' own indices are 1.842, 1.796, 1.813, 1.804, and those cells' mean density is 5.172 g/cm³."]}, "run_times": ["melt and quench on the learned potential PET-MAD-S 1.6 (with VASP's single points, to correct its pressure), 6 runs (98 to 103 atoms): 5,402 to 8,135 s each on 4 vCPUs (AMD EPYC).", "r²SCAN+rVV10 relaxation in VASP, 6 runs (98 to 103 atoms): 248 to 665 s each on 16 vCPUs (AMD EPYC, Intel Xeon).", "r²SCAN response to a field in VASP, 4 runs (98 to 103 atoms): 930 to 1,986 s each on 16 vCPUs (AMD EPYC).", "r²SCAN+rVV10 force constants in VASP, 4 runs (98 to 103 atoms): 484 to 1,127 s each on 16 vCPUs (AMD EPYC, Intel Xeon).", "r²SCAN+rVV10 elastic constants in VASP, 6 runs (98 to 103 atoms): 907 to 1,186 s each on 16 vCPUs (AMD EPYC, Intel Xeon).", "HSE06 levels in VASP, 4 runs (98 to 103 atoms): 89 to 288 s each on 16 vCPUs (AMD EPYC).", "r²SCAN optical spectrum in VASP, 4 runs (98 to 103 atoms): 429 to 682 s each on 16 vCPUs (AMD EPYC, Intel Xeon)."]}